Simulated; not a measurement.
{"formula": "HoCuSb2", "space_group": "P4/nmm", "property": "electric field gradients and quadrupole couplings", "method": {"name": "r²SCAN", "program": "our DFT code", "known_error": "In our tests on 74 crystals, 83 quadrupole couplings of various elements lay typically 10% from the measured ones, and within 25% four times in five, though small ones can be far off."}, "notes": ["The gradients are for atoms at rest. Vzz is the tensor's principal value of largest size. A coupling is the size of eQVzz/h, for the isotope's tabulated quadrupole moment Q (Stone, IAEA, INDC(NDS)-0833, 2021). A site's number counts its element's sites in the structure's order.", "Spin–orbit coupling is left out, which can move the gradients at and beside Sb. In our tests it moved some heavy elements' by next to nothing, and Bi's in Bi₂Se₃ by over half.", "In our tests on five metals of lanthanides with 4f in the core, each relaxed in both codes, our DFT code's and VASP's gradients at atoms other than the lanthanide and Pt differed by up to a quarter, and small ones and their asymmetries by more.", "Any hyperfine field from the 4f moments of Ho is left out.", "The remaining notes are on the crystal's structure and ground state.", "Ho is calculated as trivalent, with its 4f electrons held in the core, so their moment and levels are left out. Its PAW file is pslibrary's, regenerated with an added f projector that was set by agreement with VASP.", "The ground state's values with spin–orbit coupling are our DFT code's without it, plus the changes that VASP finds in r²SCAN, since our DFT code can't add it with our PAW files that hold 4f electrons in the core."], "caution": "Some of these results are doubtful; see the notes after them.", "structure": {"origin_choice": 2, "cell": {"a": 4.243, "c": 9.991}, "sites": [["Ho", "2c", 0.25, 0.25, 0.2518], ["Cu", "2a", 0.75, 0.25, 0], ["Sb", "2b", 0.75, 0.25, 0.5], ["Sb", "2c", 0.25, 0.25, 0.8404]], "relaxed_in": "r²SCAN", "starting_structure": "a calculated one from the Materials Project"}, "values": {"sites": {"Ho": {"Vzz_1e21_V_per_m2": null}, "Cu": {"Vzz_1e21_V_per_m2": 0.1, "asymmetry": 0.0, "Vzz_axis": "along c", "isotope": "63Cu", "quadrupole_coupling_size_MHz": 0.545, "highest_NQR_line_MHz": 0.273}, "Sb1": {"Vzz_1e21_V_per_m2": -33.5, "asymmetry": 0.0, "isotope": "121Sb", "quadrupole_coupling_size_MHz": 440, "highest_NQR_line_MHz": 132}, "Sb2": {"Vzz_1e21_V_per_m2": 5.14, "asymmetry": 0.0, "isotope": "121Sb", "quadrupole_coupling_size_MHz": 67.4, "highest_NQR_line_MHz": 20.2}}}, "ground_state": {"method": "r²SCAN", "program": "our DFT code", "energy_above_hull_meV_per_atom": 3, "magnetic_order_without_4f_moments": "none"}, "notes_on_the_results": {"notes": ["In 10²¹ V/m², Vzz comes out as +1.44 (asymmetry 0.00) at Ho. That isn't given as a value, since the 4f electrons are frozen as a round shell, which leaves out their own gradient.", "At Cu, a coarser mesh of k-points changes the gradient by 9%.", "By Löwdin's projections, Cu's d orbitals hold 9.78 electrons, and dxy + dx²−y² − (dxz + dyz)/2 − dz² is +0.02, with z along the axis of Vzz. These counts move charge from anions to cations, so they compare only between sites with like neighbours, and to about 0.03 electron. A positive imbalance makes Vzz more positive, but uneven p orbitals, which aren't counted, often outweigh it.", "At Sb1 and Sb2, a coarser mesh of k-points may change the gradient by up to a quarter, or by 0.04 × 10²¹ V/m² where it is small."]}, "run_times": {"this_property": ["Our DFT code, r²SCAN single point with electric field gradients (8 atoms, 2,250 k-points): 21 s on 16 vCPUs (AMD EPYC).", "Our DFT code, r²SCAN single point with electric field gradients (8 atoms, 1,024 k-points): 25 s on 4 vCPUs (AMD EPYC).", "Our DFT code, r²SCAN single point (8 atoms, 486 k-points): 29 s on 4 vCPUs (AMD EPYC).", "Together these used 9.2 vCPU-minutes."]}}